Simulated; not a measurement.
{"formula": "Rb2KUO4", "space_group": "C2/m", "property": "electric field gradients and quadrupole couplings", "method": {"name": "r²SCAN+U (U = 1 eV on uranium)", "program": "dft", "known_error": "In our tests on 74 crystals, none a known magnet or with a U, 83 quadrupole couplings lay typically 10% from the measured ones, but small ones can be far off, and in four salts with nearly degenerate d orbitals Fe's Mössbauer splittings were mostly 1.6 to 3 times too large."}, "notes": ["The gradients are for atoms at rest. Vzz is the tensor's principal value of largest size. A coupling is the size of eQVzz/h, for the isotope's tabulated quadrupole moment Q (Stone, IAEA, INDC(NDS)-0833, 2021). A site's number counts its element's sites in the structure's order.", "Spin–orbit coupling is left out, which can move the gradients at and beside U. In our tests it moved some heavy elements' by next to nothing, and Bi's in Bi₂Se₃ by over half.", "The gradients are those of the magnetic state, whose order, uneven filling of the orbitals or slight distortion can give a site a gradient or an asymmetry that the structure's symmetry forbids. Where it makes a site's atoms differ, the largest is given. An NQR line leaves out the hyperfine field of that order, which would split it.", "The remaining notes are on the crystal's structure and ground state.", "The ground state's moments on uranium are the spins alone, without the orbital moments that spin–orbit coupling brings. The real moments on uranium, and their order, may be quite different, or they may vanish.", "In our tests on UO₂, CeO₂ and CeF₃, the gap in r²SCAN+U was about 1 to 3 eV too narrow (against the measured gaps in Chen and Kaltsoyannis, J. Phys. Chem. C 126, 11426, 2022; Lukens et al., Chemical Science, 2023; and Itoh et al., Journal of Luminescence, 2009).", "With spin–orbit coupling a gap in r²SCAN+U is usually too narrow, so it needn't be nearer the real one than the gap without.", "r²SCAN+U can choose the wrong magnetic order, or give one to a crystal that really has none."], "caution": "The crystal's structure or ground state is in some doubt; see the notes after the results.", "values": {"sites": {"Rb": {"Vzz_1e21_V_per_m2": -7.28, "asymmetry": 0.24, "isotope": "87Rb", "quadrupole_coupling_size_MHz": 23.5, "highest_NQR_line_MHz": 11.9}, "K": {"Vzz_1e21_V_per_m2": -5.3, "asymmetry": 0.48, "Vzz_axis": "at 32° to its shortest bond (to O)", "isotope": "39K", "quadrupole_coupling_size_MHz": 7.73, "highest_NQR_line_MHz": 4.01}, "U": {"Vzz_1e21_V_per_m2": null}, "O1": {"Vzz_1e21_V_per_m2": -3.07, "asymmetry": 0.11, "isotope": "17O", "quadrupole_coupling_size_MHz": 1.9, "highest_NQR_line_MHz": 0.569}, "O2": {"Vzz_1e21_V_per_m2": -1.69, "asymmetry": 0.34, "isotope": "17O", "quadrupole_coupling_size_MHz": 1.05, "highest_NQR_line_MHz": 0.307}}}, "structure": {"cell": {"a": 12.884, "b": 3.599, "c": 6.591, "beta": 103.33}, "sites": [["Rb", "4i", 0.262, 0, 0.7616], ["K", "2a", 0, 0, 0], ["U", "2d", 0, 0.5, 0.5], ["O", "4i", 0.0906, 0, 0.4125], ["O", "4i", 0.4026, 0, 0.2103]], "relaxed_in": "r²SCAN+U (U = 1 eV on uranium)", "starting_structure": "a calculated one from the Alexandria database"}, "ground_state": {"method": "r²SCAN+U", "program": "dft", "energy_above_hull_meV_per_atom": 0, "magnetic_order": "antiferromagnetic"}, "notes_on_the_results": {"notes": ["In 10²¹ V/m², Vzz comes out as +57.4 (asymmetry 0.37) at U. That isn't given as a value, since the f shell may be partly filled, and this calculation can't be relied on for which of its orbitals are filled.", "The remaining notes are on the crystal's structure and ground state.", "The electrons with a U may settle in several states, and this is the lowest that a search found in this cell."]}, "run_times": {"this_property": ["r²SCAN+U single point with electric field gradients (16 atoms, 144 k-points, spin-polarised): 41 s on 16 vCPUs (Intel Xeon)."]}}